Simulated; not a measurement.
{"formula": "LiAcTh2N4", "space_group": "Cmcm", "property": "electric field gradients and quadrupole couplings", "method": {"name": "r²SCAN", "program": "dft", "known_error": "In our tests on 74 crystals, 83 quadrupole couplings of various elements lay typically 10% from the measured ones, and within 25% four times in five, though small ones can be far off."}, "notes": ["The gradients are for atoms at rest. Vzz is the tensor's principal value of largest size. A coupling is the size of eQVzz/h, for the isotope's tabulated quadrupole moment Q (Stone, IAEA, INDC(NDS)-0833, 2021). A site's number counts its element's sites in the structure's order.", "Spin–orbit coupling is left out, which can move the gradients at and beside Th. In our tests it moved some heavy elements' by next to nothing, and Bi's in Bi₂Se₃ by over half.", "We haven't compared a gradient at Ac and Th with measurement, so the known error doesn't cover it.", "The remaining notes are on the crystal's structure and ground state.", "With spin–orbit coupling a gap in r²SCAN is usually too narrow, so it needn't be nearer the real one than the gap without."], "caution": "Some of these results are doubtful; see the notes after them.", "values": {"sites": {"Li": {"Vzz_1e21_V_per_m2": 0.13, "asymmetry": 0.71, "isotope": "7Li", "quadrupole_coupling_size_MHz": 0.126, "highest_NQR_line_MHz": 0.068}, "Ac": {"Vzz_1e21_V_per_m2": 16.0, "asymmetry": 0.14}, "Th": {"Vzz_1e21_V_per_m2": 25.2, "asymmetry": 0.16, "isotope": "229Th", "quadrupole_coupling_size_MHz": 1897, "highest_NQR_line_MHz": 566}, "N1": {"Vzz_1e21_V_per_m2": 4.26, "asymmetry": 0.23, "Vzz_axis": "at 90° to its shortest bond (to Th)", "isotope": "14N", "quadrupole_coupling_size_MHz": 2.1, "highest_NQR_line_MHz": 1.7}, "N2": {"Vzz_1e21_V_per_m2": -2.67, "asymmetry": 0.14, "Vzz_axis": "along c", "isotope": "14N", "quadrupole_coupling_size_MHz": 1.32, "highest_NQR_line_MHz": 1.04}, "N3": {"Vzz_1e21_V_per_m2": 1.58, "asymmetry": 0.97, "isotope": "14N", "quadrupole_coupling_size_MHz": 0.782, "highest_NQR_line_MHz": 0.776}}}, "structure": {"cell": {"a": 3.69, "b": 11.975, "c": 11.966}, "sites": [["Li", "4c", 0, 0.1666, 0.25], ["Ac", "4c", 0, 0.8982, 0.25], ["Th", "8f", 0, 0.3673, 0.5599], ["N", "4a", 0, 0, 0], ["N", "4c", 0, 0.5548, 0.25], ["N", "8f", 0, 0.2594, 0.1117]], "relaxed_in": "r²SCAN", "starting_structure": "a calculated one from the Alexandria database"}, "ground_state": {"method": "r²SCAN", "program": "dft", "energy_above_hull_meV_per_atom": 0, "magnetic_order": "none"}, "notes_on_the_results": {"notes": ["By Löwdin's projections, N1's p orbital along the axis of Vzz holds 1.31 electrons, and the two across it 1.41 each on average; N2's p orbital along the axis of Vzz holds 1.42 electrons, and the two across it 1.38 each on average; N3's p orbital along the axis of Vzz holds 1.35 electrons, and the two across it 1.42 each on average. These counts move charge from anions to cations, so they compare only between sites with like neighbours, and to about 0.03 electron. In our tests an imbalance of under 0.2 electron followed the gradient poorly.", "Where the asymmetry is near 1, Vzz's sign and axis say little.", "The remaining notes are on the crystal's structure and ground state.", "At its size, the gap in r²SCAN is typically 20 to 40% too narrow, by our tests, and can be under half the real one."]}, "run_times": {"this_property": ["r²SCAN single point with electric field gradients (16 atoms, 180 k-points): 31 s on 4 vCPUs (Intel Xeon).", "r²SCAN single point (16 atoms, 180 k-points): 65 s on 4 vCPUs (Intel Xeon).", "Together these used 6.4 vCPU-minutes."]}}